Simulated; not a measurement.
{"formula": "BiAsTe3", "space_group": "P2_1/m", "property": "infrared spectrum", "method": {"name": "r²SCAN+rVV10, from the harmonic vibrations at Γ and the Born charges, with the response to a field in r²SCAN", "program": "dft", "known_error": "In our tests of r²SCAN on 200 measured infrared and Raman lines of 41 crystals, half of the frequencies were within 1.6% and nine in ten within 7%, soft ones worst, but no intensity was compared with a measurement."}, "notes": ["By symmetry, the optical modes are 10Ag + 5Bg, seen in Raman spectra alone; and 4Au + 8Bu, seen in infrared spectra alone.", "Only a few kinds of bond are examined in naming a mode's motion, so it may also stretch others.", "The lines are at their harmonic, transverse frequencies. Stability away from Γ wasn't calculated. Intensities are areas, averaged over directions and for a mole of the formula as it's written. A relative one has the largest as 100, and is null where symmetry forbids the line. Brackets give the direction of the field that is absorbed. Only the main shares of the kinetic energy are given.", "The remaining notes are on the crystal's structure and ground state.", "The ground state's two gaps alone don't show whether spin–orbit coupling has inverted the bands.", "Without spin–orbit coupling, the gap in r²SCAN+rVV10 of a compound of Pb, Bi or Po can be far wider than the real one, as it is in PbTe and Bi₂Te₃.", "With spin–orbit coupling a gap in r²SCAN+rVV10 is usually too narrow, unless the bands are inverted, so it needn't be nearer the real one than the gap without."], "caution": "Some of these results are doubtful; see the notes after them.", "values": {"infrared_active_lines": 12, "strongest_line_cm-1": 53, "its_intensity_km_per_mol": 1156, "total_intensity_km_per_mol": 3241, "highest_polar_longitudinal_frequency_cm-1": 196, "lines": [{"frequency_cm-1": 20, "symmetry": "Au (∥ b)", "relative_intensity": 42, "raman_active": false, "kinetic_energy": "As 59%, Te 28%", "motion": "stretches As–Te"}, {"frequency_cm-1": 29, "symmetry": "Ag", "relative_intensity": null, "raman_active": true, "kinetic_energy": "Bi 53%, Te 43%"}, {"frequency_cm-1": 39, "symmetry": "Bg", "relative_intensity": null, "raman_active": true, "kinetic_energy": "Bi 70%, Te 16%"}, {"frequency_cm-1": 39, "symmetry": "Bu (⊥ b)", "relative_intensity": 5, "raman_active": false, "kinetic_energy": "Te 51%, Bi 33%, As 16%"}, {"frequency_cm-1": 47, "symmetry": "Bu (⊥ b)", "relative_intensity": 34, "raman_active": false, "kinetic_energy": "Te 47%, Bi 39%"}, {"frequency_cm-1": 53, "symmetry": "Au (∥ b)", "relative_intensity": 100, "raman_active": false, "kinetic_energy": "Te 56%, Bi 34%", "motion": "stretches As–Te"}, {"frequency_cm-1": 54, "symmetry": "Bg", "relative_intensity": null, "raman_active": true, "kinetic_energy": "Te 58%, As 42%", "motion": "stretches As–Te"}, {"frequency_cm-1": 64, "symmetry": "Ag", "relative_intensity": null, "raman_active": true, "kinetic_energy": "Te 52%, Bi 44%"}, {"frequency_cm-1": 70, "symmetry": "Bg", "relative_intensity": null, "raman_active": true, "kinetic_energy": "Te 60%, As 31%"}, {"frequency_cm-1": 70, "symmetry": "Ag", "relative_intensity": null, "raman_active": true, "kinetic_energy": "Te 74%, Bi 17%"}, {"frequency_cm-1": 82, "symmetry": "Ag", "relative_intensity": null, "raman_active": true, "kinetic_energy": "As 51%, Te 47%", "motion": "stretches As–Te"}, {"frequency_cm-1": 91, "symmetry": "Ag", "relative_intensity": null, "raman_active": true, "kinetic_energy": "Te 68%, Bi 26%"}, {"frequency_cm-1": 95, "symmetry": "Au (∥ b)", "relative_intensity": 0, "raman_active": false, "kinetic_energy": "Te 74%, Bi 21%"}, {"frequency_cm-1": 95, "symmetry": "Bu (⊥ b)", "relative_intensity": 25, "raman_active": false, "kinetic_energy": "Te 72%, As 26%", "motion": "stretches As–Te"}, {"frequency_cm-1": 97, "symmetry": "Bg", "relative_intensity": null, "raman_active": true, "kinetic_energy": "Te 71%, Bi 21%"}, {"frequency_cm-1": 97, "symmetry": "Bu (⊥ b)", "relative_intensity": 20, "raman_active": false, "kinetic_energy": "Te 80%"}, {"frequency_cm-1": 100, "symmetry": "Ag", "relative_intensity": null, "raman_active": true, "kinetic_energy": "Te 88%"}, {"frequency_cm-1": 108, "symmetry": "Au (∥ b)", "relative_intensity": 9, "raman_active": false, "kinetic_energy": "Te 85%", "motion": "stretches As–Te"}, {"frequency_cm-1": 108, "symmetry": "Bg", "relative_intensity": null, "raman_active": true, "kinetic_energy": "Te 95%"}, {"frequency_cm-1": 112, "symmetry": "Bu (⊥ b)", "relative_intensity": 7, "raman_active": false, "kinetic_energy": "Te 92%"}, {"frequency_cm-1": 120, "symmetry": "Ag", "relative_intensity": null, "raman_active": true, "kinetic_energy": "Te 82%", "motion": "stretches As–Te"}, {"frequency_cm-1": 124, "symmetry": "Ag", "relative_intensity": null, "raman_active": true, "kinetic_energy": "Te 73%, As 25%", "motion": "stretches As–Te"}, {"frequency_cm-1": 125, "symmetry": "Bu (⊥ b)", "relative_intensity": 23, "raman_active": false, "kinetic_energy": "Te 67%, As 31%", "motion": "stretches As–Te"}, {"frequency_cm-1": 140, "symmetry": "Ag", "relative_intensity": null, "raman_active": true, "kinetic_energy": "Te 58%, Bi 41%"}, {"frequency_cm-1": 141, "symmetry": "Bu (⊥ b)", "relative_intensity": 9, "raman_active": false, "kinetic_energy": "Te 56%, Bi 41%"}, {"frequency_cm-1": 174, "symmetry": "Ag", "relative_intensity": null, "raman_active": true, "kinetic_energy": "As 81%, Te 15%", "motion": "stretches As–Te"}, {"frequency_cm-1": 192, "symmetry": "Bu (⊥ b)", "relative_intensity": 7, "raman_active": false, "kinetic_energy": "As 77%, Te 21%", "motion": "stretches As–Te"}]}, "structure": {"cell": {"a": 7.166, "b": 4.177, "c": 11.136, "beta": 99.86}, "sites": [["Bi", "2e", 0.1469, 0.25, 0.1446], ["As", "2e", 0.2701, 0.25, 0.4955], ["Te", "2e", 0.5454, 0.25, 0.3511], ["Te", "2e", 0.7371, 0.25, 0.0292], ["Te", "2e", 0.9538, 0.25, 0.6544]], "relaxed_in": "r²SCAN+rVV10", "starting_structure": "a calculated one from the Alexandria database"}, "ground_state": {"method": "r²SCAN+rVV10", "program": "dft", "energy_above_hull_meV_per_atom": 56, "magnetic_order": "none"}, "notes_on_the_results": {"notes": ["The Born charges, as means over directions and each element's atoms, are 5.43 for Bi, 5.80 for As and −3.74 for Te. A line's dipole needn't follow from the mean Born charges, since their principal values run from 1.43 to 8.91 for Bi, from 2.61 to 8.69 for As and from −7.14 to −1.08 for Te.", "The polar mode at 20 cm⁻¹ is so soft that a small error in the forces would move it far.", "Spin–orbit coupling more than halves the gap in r²SCAN+rVV10, so these values, which leave it out, may be far off."]}, "run_times": {"this_property": ["r²SCAN+rVV10 finite-difference Γ-point phonons with their ground state (10 atoms, 72 k-points): 7.7 min on 4 vCPUs (Intel Xeon 6975P-C).", "r²SCAN+rVV10 finite-difference Γ-point phonons with their ground state (10 atoms, 280 k-points): 5.6 min on 16 vCPUs (AMD EPYC).", "r²SCAN DFPT permittivity and Born charges with their ground state (10 atoms, 72 k-points, 768-point k-mesh for the density and further k-points of its own for the field's response): 7.6 min on 16 vCPUs (Intel Xeon).", "Together these used 4.0 vCPU-hours."]}}